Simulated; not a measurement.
{"formula": "Cu(SO4)2", "space_group": "C2/m", "property": "magnetic ground state among collinear orders", "method": {"name": "r²SCAN+rVV10", "program": "dft", "known_error": "On insulators without a U in our tests, it told rightly whether a magnet has a net moment or is an antiferromagnet in 124 of 135, missed measured ordered moments by 0.4 μB on average, and gave an order to 9 of 22 that really have none. Its competing phases and elements may have used any of our builds. Put on one zero, their energies agreed within 0.13 meV per atom in nine of ten, but about one magnetic run in fifty ended in another state."}, "notes": ["The moments are spins alone, and a site's is that within a sphere whose radius is about 0.4 of its atom's shortest bond.", "A label such as O1 counts that element's sites, in the structure's order.", "Without a U, the gap in r²SCAN+rVV10 of a compound with moments on an open d shell can be several times too narrow."], "caution": "Some of these results are doubtful; see the notes after them.", "structure": {"cell": {"a": 8.989, "b": 6.781, "c": 4.572, "beta": 83.58}, "sites": [["Cu", "2a", 0, 0, 0], ["S", "4i", 0.2032, 0, 0.3376], ["O", "4i", 0.18, 0, 0.6614], ["O", "4i", 0.3598, 0, 0.2407], ["O", "8j", 0.1161, 0.1678, 0.212]], "relaxed_in": "r²SCAN+rVV10", "starting_structure": "a calculated one from the Alexandria database"}, "values": {"magnetic_order": "antiferromagnetic", "kind_of_order_is_decided_in_this_method": false, "net_moment_μB_per_formula_unit": 0.0, "site_moments_μB": {"Cu": [0.36, -0.36], "O1": [0.13, -0.13], "O2": [0.1, -0.1]}, "list_of_orders": [{"order": "the ground state's order (spins opposed in none of the Cu–Cu pairs at 4.57 Å and all at 5.63 Å)", "energy_meV_per_magnetic_atom": -0.4}, {"order": "spins opposed in none of the Cu–Cu pairs at 4.57 Å and half at 5.63 Å", "energy_meV_per_magnetic_atom": -0.1}, {"order": "parallel spins", "energy_meV_per_magnetic_atom": 0}, {"order": "spins opposed in all of the Cu–Cu pairs at 4.57 Å and all at 5.63 Å", "energy_meV_per_magnetic_atom": 2.5}]}, "ground_state": {"method": "r²SCAN+rVV10", "program": "dft", "energy_above_hull_meV_per_atom": 146}, "notes_on_the_results": {"notes": ["By their coarse meshes of k-points, the list's energies can be several meV off.", "The crystal's relaxation moved far from the starting structure.", "The magnetic order is undecided, since the lowest states are too close to rank with confidence. One of them has a net moment of 1.0 μB per formula unit, and the values are for another. Spins are parallel out to 4.57 Å, and opposed in all of the Cu–Cu pairs at 5.63 Å and in none at 6.78 Å. The spins form alternating (100) layers, 4.5 Å apart.", "This is the lowest state found from 11 collinear starts. The list's distances and energies, per Cu, are from rougher runs with fewer k-points, on the structure relaxed from parallel spins. With the full k-points, and relaxed only where that promised a gain, this state lies 0.4 meV per Cu below parallel spins. Relaxing this order promised next to no gain, so its structure is the one to which the parallel start relaxed. The gap depends on the order: in r²SCAN+rVV10 and on the same k-points, another state, with a net moment of 1.0 μB per formula unit, has a gap that is 0.07 eV narrower. The list leaves out further states, from +2.7 up."]}}